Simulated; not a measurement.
{"formula": "La2RhPt", "space_group": "P2_1/m", "property": "optical response and colour of a metal", "method": {"name": "r²SCAN", "program": "dft", "known_error": "In our tests on 21 metals, its reflectance near 633 nm missed the measured one by 4 percentage points in the median, but by 19 to 28 in copper, TiN and AuAl₂, and in an earlier test by 38 in VN."}, "notes": ["The spectrum is that of independent particles, without local fields or spin–orbit coupling. The free electrons' damping isn't calculated, but taken as 0.1 eV. The transitions between bands are smeared by 0.1 eV, and their lifetimes, which would smooth peaks and dips, are left out.", "A reflectance is a flat surface's at normal incidence, and the colour is that of its mirror reflection in daylight. They and ε are means over polarisations. The film is free-standing and has that mean ε, and the sunlight is AM1.5G. The sphere is far smaller than the wavelength, and a value for a range is a mean over photon energy.", "r²SCAN misplaces the f levels of La, so the transitions from or to them are unreliable.", "The lowest plasmon is taken as the first energy at which ε₁ rises through zero with an ε₂ under 2, or under 5 if that zero is sharp. The strongest peak of energy loss can lie far higher. Over 8 eV ε₁ often grazes zero, so the plasmon can be many eV wide, and another zero could have counted. Its energy hasn't been tested against measurement."], "values": {"unscreened_plasma_energy_of_free_electrons_eV": 4.51, "least_unscreened_plasma_energy_over_polarisations_eV": 4.0, "polarisation_of_plasmon_and_onset": "in the direction in which the crystal conducts best", "lowest_plasmon_eV": 10.72, "interband_onset_eV": null, "reflectance_percent": {"450 nm": 56, "550 nm": 56, "633 nm": 53, "650 nm": 53}, "permittivity_at_633_nm": {"ε1": 6.3, "ε2": 24}, "interband_ε2": {"0.5 eV": 17, "0.75 eV": 17, "1 eV": 17, "1.25 eV": 21, "1.5 eV": 21, "2 eV": 24, "3 eV": 13, "5 eV": 9.1}, "colour_CIELAB": {"L*": 79, "a*": -2, "b*": 0, "C*": 2}, "sunlight_absorbed_by_an_opaque_piece_percent": 45, "daylight_through_a_10_nm_film_percent": 19, "width_of_hyperbolic_range_eV": 0.0, "absorption_of_a_small_sphere_in_water_um2_per_um3": {"400 to 700 nm": 14, "700 to 1350 nm": 5.5}, "mean_interband_ε2_from_800_to_2500_nm": 19}, "structure": {"cell": {"a": 5.988, "b": 4.337, "c": 8.008, "beta": 109.51}, "sites": [["La", "2e", 0.2258, 0.25, 0.4362], ["La", "2e", 0.2253, 0.25, 0.926], ["Rh", "2e", 0.689, 0.25, 0.2942], ["Pt", "2e", 0.6742, 0.25, 0.7949]], "relaxed_in": "r²SCAN", "starting_structure": "a calculated one from the Alexandria database"}, "ground_state": {"method": "r²SCAN", "program": "dft", "energy_above_hull_meV_per_atom": 10, "magnetic_order": "none"}, "notes_on_the_results": {"notes": ["The free electrons' plasma energy is 4.51 eV (4.9 along b, 4.5 along c and 4.0 perpendicular to the bc plane). The plasmon is given for light polarised in the direction in which the crystal conducts best. That polarisation's ε₁ first rises through zero at 0.95 eV, but with an ε₂ of 25 that is too damped to count as a plasmon. The lowest zero that is sharp, or has little loss, is the plasmon at 10.72 eV.", "Up to 8 eV, the mean ε₂ of the transitions between bands has a local peak of 24 at 2.1 eV. For light polarised in the direction in which the crystal conducts best, the ε₂ of the transitions between bands is already over 1 at 0.3 eV, the lowest energy that is looked at, so no onset is given. A clear window, in which it stays under 1 just above the plasmon, is looked for only where the plasmon lies under 5 eV.", "At 633 nm, depending on the polarisation, the reflectance runs from 51 to 58%, a contrast of 7 points.", "The absorption of a small sphere of it in water has no strong, clear peak between 0.5 and 5 eV, but rises to 59 μm² per μm³ by 5 eV. The sphere's plasmon needs ε₁ near −3.5 and a small ε₂.", "From 3.23 eV to 3.77 eV, ε₁ is negative for one polarisation and positive for another, and that is the widest of several such stretches. But to count as hyperbolic it has to be larger in size than ε₂ in both, and no such range is 0.05 eV wide. Within that stretch it comes nearest at 3.68 eV, where ε is −2.8 + 12i along b and 0.64 + 13i at 3° from c."]}, "run_times": {"this_property": ["r²SCAN single point with independent-particle optics (8 atoms, 324 k-points, 182 bands, k·p interpolation between the k-points): 5.8 min on 4 vCPUs (Intel Xeon)."]}}